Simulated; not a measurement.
{"formula": "BaZnOS", "space_group": "Pca2_1", "property": "band gap", "method": {"name": "HSE06, without phonons or spin–orbit coupling, but for the values that name the coupling", "program": "dft", "known_error": "In our tests on 150 semiconductors to which it gave 1 to 4 eV, HSE06 missed the measured gap by 0.3 eV on average, and was up to about 1 eV too narrow in ionic ones."}, "values": {"band_gap_eV": 3.06, "gap_type": "direct", "valence_top_at": "Γ", "conduction_bottom_at": "Γ", "least_direct_gap_eV": 3.06, "band_gap_with_spin_orbit_eV": 3.03}, "measured": ["Measured on ZnBaOS (orthorhombic): band gap 3.9 eV."], "structure": {"cell": {"a": 6.295, "b": 8.907, "c": 6.024}, "sites": [["Ba", "4a", 0.0216, 0.1988, 0], ["Zn", "4a", 0.0953, 0.5748, 0.0269], ["O", "4a", 0.1291, 0.535, 0.362], ["S", "4a", 0.0239, 0.836, 0.0019]], "relaxed_in": "r²SCAN", "starting_structure": "a calculated one from the Open Quantum Materials Database"}, "ground_state": {"method": "r²SCAN", "program": "dft", "energy_above_hull_meV_per_atom": 96, "band_gap_eV": 2.3, "magnetic_order": "none"}, "notes_on_the_results": {"notes": ["The gap with spin–orbit coupling is HSE06's, less the 0.03 eV that the coupling takes from the gap in r²SCAN on this structure.", "The remaining notes are on the crystal's structure and ground state.", "The crystal lies 96 meV per atom above another structure of this formula, a measured one (COD 4310117) in space group Cmcm."]}, "run_times": {"this_property": ["HSE06 single point with band energies (16 atoms, 36 k-points, bands at 4 k-points): 39 s on 16 vCPUs (Intel Xeon).", "r²SCAN+SOC single point with band energies (16 atoms, 36 k-points, with a search for the band edges over many further k-points): 2.0 min on 16 vCPUs (Intel Xeon).", "Together these used 42 vCPU-minutes.", "Of these, the runs added for a study of the band edges with spin–orbit coupling (methods run: r²SCAN+SOC) used 32 vCPU-minutes.", "A calculation may also rest on runs that weren't added for it."]}}